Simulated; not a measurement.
{"formula": "Mg6AuIn", "space_group": "P4/mmm", "property": "relaxed structure and formation energy", "method": {"name": "r²SCAN", "program": "dft", "known_error": "On alloys and other crystals with few anions or none in our tests, it missed measured formation enthalpies by 0.05 eV per atom and volumes by 1.5% on average. Its competing phases and elements may have used any of our builds. Put on one zero, their energies agreed within 0.13 meV per atom in nine of ten, but about one magnetic run in fifty ended in another state."}, "notes": ["A learned potential took the relaxation's first steps, and DFT finished it. No distortion of lower symmetry was looked for, except any that an order of spins or orbitals brings, so the crystal may be unstable against one.", "The values with spin–orbit coupling rest on a further run, with no atom moved. All the others leave it out.", "The hull is built from a list of measured and predicted phases of these elements, in the same method. Most of those were relaxed by a learned potential and then loosely by DFT, which in a few left the potential's cell as it was.", "In our tests the cohesive energies of 22 transition metals missed by 0.4 eV per atom on average, and a compound carries its elements' errors in proportion.", "The states at the Fermi level are averaged over about 0.1 eV.", "A label such as Mg1 counts that element's sites, in the structure's order.", "The formation energy is relative to hcp Mg, fcc Au and tetragonal In.", "Our list of phases has no other structure of this formula, so none was compared."], "structure": {"cell": {"a": 4.396, "c": 8.477}, "sites": [["Mg", "1a", 0, 0, 0], ["Mg", "1b", 0, 0, 0.5], ["Mg", "4i", 0, 0.5, 0.2344], ["Au", "1c", 0.5, 0.5, 0], ["In", "1d", 0.5, 0.5, 0.5]], "relaxed_in": "r²SCAN", "before_relaxation": {"source": "a calculated one from the Alexandria database", "space_group": "P4/mmm", "cell": {"a": 4.383, "c": 8.764}, "sites": [["Mg", "1a", 0, 0, 0], ["Mg", "1b", 0, 0, 0.5], ["Mg", "4i", 0, 0.5, 0.2345], ["Au", "1c", 0.5, 0.5, 0], ["In", "1d", 0.5, 0.5, 0.5]]}}, "values": {"formation_energy_eV_per_atom": -0.216, "energy_above_hull_meV_per_atom": 56, "cohesive_energy_eV_per_atom": 2.23, "band_gap_eV": 0.0, "states_at_fermi_level_per_eV_per_atom": 0.33, "unenhanced_sommerfeld_coefficient_mJ_per_K2_per_mol_of_atoms": 0.79, "density_g_per_cm3": 4.64, "volume_Å3_per_atom": 20.48, "magnetic_order": "none", "formation_energy_with_spin_orbit_eV_per_atom": -0.224, "band_gap_with_spin_orbit_eV": 0.0, "states_at_fermi_level_with_spin_orbit_per_eV_per_atom": 0.33, "dimensions_of_bonding": 3, "is_polar": false, "nearest_neighbours_Å": {"Mg–Au": 2.96, "Mg–Mg": 2.96, "Mg–In": 3.11}, "neighbours": {"Mg1": "8 Mg at 2.96 Å and 4 Au at 3.11 Å [cuboctahedron]", "Mg2": "4 In at 3.11 Å and 8 Mg at 3.15 Å [cuboctahedron]", "Mg3": "8 Mg (2 at 2.96, 4 at 3.11 and 2 at 3.15 Å), 2 Au at 2.96 Å and 2 In at 3.15 Å [cuboctahedron]", "Au": "12 Mg (8 at 2.96 and 4 at 3.11 Å) [cuboctahedron]", "In": "12 Mg (4 at 3.11 and 8 at 3.15 Å) [cuboctahedron]"}, "lowest_mixture_of_other_formulas": [{"formula": "Mg3Au", "space_group": "P6_3cm", "share_of_atoms": 0.5, "formation_energy_eV_per_atom": -0.434, "structure_is_from": "the Materials Project"}, {"formula": "Mg3In", "space_group": "Pm-3m", "share_of_atoms": 0.5, "formation_energy_eV_per_atom": -0.111, "structure_is_from": "the Materials Project"}], "energy_above_that_mixture_meV_per_atom": 56}, "notes_on_the_results": {"notes": ["No moments survive from a start with parallel spins."]}, "run_times": {"relaxation_and_ground_state": ["The learned potential PET-MAD, first guess at the structure, which DFT may not use (8 atoms): 12 s on 4 vCPUs (AMD EPYC).", "r²SCAN single point, 4 runs (8 atoms): from 9 s (192 k-points, light settings) to 17 s (512 k-points) on 4 vCPUs (Intel Xeon), summing to 53 s.", "r²SCAN relaxation (8 atoms, 216 k-points, 5 steps): 18 s on 4 vCPUs (Intel Xeon).", "r²SCAN relaxation (8 atoms, 512 k-points, 10 steps): 20 s on 16 vCPUs (Intel Xeon).", "r²SCAN single point with band energies (8 atoms, 294 k-points, bands at 144 k-points): 20 s on 4 vCPUs (Intel Xeon).", "r²SCAN single point with density of states (8 atoms, 128 k-points, 1,024-point k-mesh for the density of states): 19 s on 4 vCPUs (Intel Xeon).", "r²SCAN+SOC single point with density of states (8 atoms, 128 k-points, 1,024-point k-mesh for the density of states): 24 s on 16 vCPUs (Intel Xeon).", "Together these used 20 vCPU-minutes."]}}